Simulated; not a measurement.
{"formula": "Rb2Zn3(SeO3)4", "space_group": "P2_1/c", "property": "an insulator's quasiparticle gap, as photoemission measures it", "method": {"name": "G₀W₀, starting from the crystal as relaxed in r²SCAN", "program": "dft", "settings": {"start": "r²SCAN"}, "as_run": ["G₀W₀ from r²SCAN, by the DFT code, on the structure that r²SCAN relaxed in the DFT code, with the screening's full dependence on frequency and without spin–orbit coupling or phonons. G₀W₀'s gap includes the effect of the self-energy's off-diagonal terms."], "by_quantity": ["band gap, least direct gap: G₀W₀ from r²SCAN"], "in_general": "One step of many-body perturbation theory corrects a starting functional's band edges for screened exchange and correlation. Excitons, phonons and spin–orbit coupling, which usually lower absorption edges, are left out. Started from r²SCAN it averaged 0.1 eV above 24 simple solids' measured gaps, and started from HSE06 0.3, scattering by 0.2. Those tests extrapolated the basis, where this calculation takes the DFT code's correction for it, and their errors needn't hold where compact d or f levels form a band edge. None of these tests had the self-energy's off-diagonal terms. The DFT code calculates the quasiparticle levels. Our own scripts extrapolate them in k-points, apply the DFT code's correction for the incomplete basis and the effect of its off-diagonal terms, interpolate the corrections onto the crystal's denser bands, and for heavy atoms may estimate spin–orbit coupling from its effect in r²SCAN."}, "caution": "Some of these results are doubtful; see the notes after them.", "structure": {"cell": {"a": 14.11, "b": 7.082, "c": 14.855, "beta": 94.82}, "sites": [["Rb", "4e", 0.0032, 0.1271, 0.3352], ["Rb", "4e", 0.4953, 0.6605, 0.1717], ["Zn", "4e", 0.1043, 0.1572, 0.0776], ["Zn", "4e", 0.2591, 0.1081, 0.7727], ["Zn", "4e", 0.3864, 0.118, 0.0799], ["Se", "4e", 0.1193, 0.6083, 0.404], ["Se", "4e", 0.2457, 0.5569, 0.7257], ["Se", "4e", 0.255, 0.0119, 0.5581], ["Se", "4e", 0.3841, 0.6705, 0.4064], ["O", "4e", 0.016, 0.7222, 0.3705], ["O", "4e", 0.0781, 0.0909, 0.9501], ["O", "4e", 0.1432, 0.0788, 0.5779], ["O", "4e", 0.1464, 0.532, 0.3008], ["O", "4e", 0.1752, 0.5602, 0.6268], ["O", "4e", 0.2057, 0.1396, 0.2767], ["O", "4e", 0.3005, 0.2109, 0.5146], ["O", "4e", 0.3104, 0.4956, 0.1647], ["O", "4e", 0.3547, 0.0142, 0.1972], ["O", "4e", 0.3715, 0.0458, 0.8566], ["O", "4e", 0.4067, 0.6196, 0.5176], ["O", "4e", 0.4927, 0.7427, 0.3773]], "relaxed_in": "r²SCAN", "starting_structure": "a measured one from the Crystallography Open Database"}, "values": {"band_gap_by_G₀W₀_from_r²SCAN_in_eV": 7.06, "least_direct_gap_by_G₀W₀_from_r²SCAN_in_eV": 7.08, "excess_of_the_least_direct_gap_over_the_band_gap_by_G₀W₀_from_r²SCAN_in_eV": 0.02}, "notes_on_the_results": {"notes": ["G₀W₀ from r²SCAN, by the DFT code, on the structure that r²SCAN relaxed in the DFT code, with the screening's full dependence on frequency and without spin–orbit coupling or phonons. G₀W₀'s gap includes the effect of the self-energy's off-diagonal terms.", "Band gap by G₀W₀: 7.06 eV, indirect, from Γ to the zone-boundary point k = (0.5, 0, 0). At their nearest, the two edges' k-points lie 0.22 Å⁻¹ apart. The least direct gap is 7.08 eV, at Γ. Other k-points, in another valley or along a flat band, lie so near an edge in energy that whether the gap is direct is too close to tell. Taken at face value, the valence band is 0.04 eV lower at the zone-boundary point k = (0, 0.5, 0) than at Γ, and the conduction band is about as high at a point near k = (0.44, 0.32, 0.04) as at the zone-boundary point k = (0.5, 0, 0). In r²SCAN the conduction-band bottom is at a point near k = (0.44, 0.32, 0.04), where G₀W₀'s band is too near its own bottom to tell which is lower. Here k is in the reciprocal axes of the conventional cell.", "In r²SCAN, G₀W₀'s two edge states lie 4.68 eV apart. With bare exact exchange in place of r²SCAN's exchange and correlation they would lie 13.4 eV apart, so screening and the bands' mixing together take back 6.3 eV. The quasiparticles' weights Z are 0.79 at the top and 0.84 at the bottom.", "Convergence: 4 k-points, with the screening and the empty bands cut off at 100 eV, give an unconverged 6.73 eV between the two states that form the edges once the basis is corrected, but before the bands mix. Extrapolating the mesh, from 2 and 4 points, changes that by −0.01 eV. The DFT code's own correction for the incomplete basis, taken from two further runs on that finer mesh, one without it and one with it and with the program's own choice of bands and screening cutoff, changes it by +0.40 eV. The self-energy's off-diagonal terms, which let the bands mix, are from one more run on that mesh, and change the gap by −0.06 eV. An edge lies between the mesh's points, where the correction is interpolated. The numerical error is about ±0.25 eV, mostly from the basis. That error's share from the basis isn't measured for this crystal, but is taken as 40% of the correction, and at least 0.25 eV. That of the mixing isn't estimated, and is left out.", "Where r²SCAN mixes Zn's filled 3d levels into the valence top, the off-diagonal terms can undo part of that and raise the top, though no second code has checked by how much. The weights Z, the gaps between the same states and any remark on the bands' order are for the states before they mix. The compact d levels of Zn converge very slowly with the basis in GW, so where they form a band edge, the gap rests on the DFT code's correction for that basis, and may be off by a few tenths of an eV. But its accuracy isn't established for Zn, where the error may be larger. Spin–orbit coupling changes r²SCAN's gap by under 0.02 eV.", "The self-energy's off-diagonal terms, which G₀W₀ usually leaves out, are included here. They change its band gap by −0.06 eV, and that figure may be off by an amount that isn't measured for this crystal."], "on_the_method": {"caveats": ["Where r²SCAN mixes Zn's filled 3d levels into the valence top, the off-diagonal terms can undo part of that and raise the top, though no second code has checked by how much. The weights Z, the gaps between the same states and any remark on the bands' order are for the states before they mix. The compact d levels of Zn converge very slowly with the basis in GW, so where they form a band edge, the gap rests on the DFT code's correction for that basis, and may be off by a few tenths of an eV. But its accuracy isn't established for Zn, where the error may be larger.", "The self-energy's off-diagonal terms, which G₀W₀ usually leaves out, are included here. They change its band gap by −0.06 eV, and that figure may be off by an amount that isn't measured for this crystal.", "An edge lies between the mesh's points, where the correction is interpolated. The numerical error is about ±0.25 eV, mostly from the basis. That error's share from the basis isn't measured for this crystal, but is taken as 40% of the correction, and at least 0.25 eV. That of the mixing isn't estimated, and is left out."], "uncertainty_of_the_calculation": {"band gap": "0.25 eV"}}}, "run_times": {"this_calculation": ["G₀W₀@r²SCAN quasiparticle energies with their ground state, 2 runs (84 atoms, 3,739 bands, 100 eV screening cutoff): 84 s (2 k-points) and 3.3 min (4 k-points) on 60 vCPUs.", "G₀W₀@r²SCAN quasiparticle energies without the basis correction, with their ground state (84 atoms, 4 k-points, 3,739 bands, 100 eV screening cutoff): 4.9 min on 60 vCPUs (Intel Xeon).", "G₀W₀@r²SCAN quasiparticle energies with the basis correction, with their ground state (84 atoms, 4 k-points, 2,219 bands, 101 eV screening cutoff): 3.6 min on 60 vCPUs (Intel Xeon).", "G₀W₀@r²SCAN quasiparticle energies with the basis correction and off-diagonal terms, with their ground state (84 atoms, 4 k-points, 2,219 bands, 101 eV screening cutoff): 3.1 min on 60 vCPUs (Intel Xeon).", "r²SCAN single point with band energies, 2 runs (84 atoms, 8 k-points): 39 s (bands at 1 k-point) and 97 s (bands at 3 k-points) on 16 vCPUs (Intel Xeon).", "r²SCAN+SOC single point with band energies (84 atoms, 8 k-points, with a search for the band edges over many further k-points): 11 min on 16 vCPUs (Intel Xeon).", "Together these used 20 vCPU-hours."]}}